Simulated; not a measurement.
{"formula": "CaAuP", "space_group": "P6_3/mmc", "property": "Seebeck coefficient against doping and temperature", "of": {"carriers": "holes"}, "method": {"name": "Boltzmann equation at a constant relaxation time, on r²SCAN's bands with spin–orbit coupling", "program": "The DFT code and BoltzTraP2 26.3.1", "known_error": "In our tests on six undoped semimetals at 300 K, it had the wrong sign in four, and missed the measured coefficients by 9 to 177 μV/K. In later tests with the DFT code on ScAs and WSi₂, whose bands overlap by over 1 eV, it had the right signs, and missed their small coefficients by up to 7 μV/K. Our only test on a doped crystal whose bands overlap by over 0.1 eV in r²SCAN was Cu₃SbSe₄, which is really a semiconductor, and there it missed measured coefficients by up to 340 μV/K."}, "notes": ["BoltzTraP2 interpolated the bands from 448 k-points that symmetry leaves distinct, and misses further points near the edges by about 3 meV.", "Each mass is that of one parabolic band with as many holes and the same conductivity or Seebeck coefficient. Those are of the holes alone, and count the undoped crystal's own among them.", "The values without an axis are for grains of all orientations side by side.", "While one sign of carrier conducts, the coefficient depends on how the relaxation time changes with energy, and not on its length. The second set of values has scattering in proportion to the density of states, which in doped crystals missed measurements by more, nearly always falling short, and sometimes had the wrong sign. Among undoped semimetals it had the measured sign in CoSi, NbP, NbAs, TaAs and ScAs, but on r²SCAN's bands not in Fe₂VAl.", "Doping only moves the Fermi level in the static crystal's bands, which is crude at 10²¹ per cm³. Phonon drag and polarons are left out, and whether the crystal can be so doped or so heated isn't calculated."], "caution": "Some of these results are doubtful; see the notes after them.", "structure": {"cell": {"a": 4.263, "c": 7.927}, "sites": [["Ca", "2a", 0, 0, 0], ["Au", "2c", "1/3", "2/3", 0.25], ["P", "2d", "1/3", "2/3", 0.75]], "relaxed_in": "r²SCAN", "starting_structure": "a measured one from the Crystallography Open Database"}, "values": {"net_doping_per_cm3": [1e+18, 1e+19, 1e+20, 1e+21], "seebeck_coefficient_microvolt_per_K": {"300 K": [-3, -1, 3, 18], "600 K": [-27, -25, -7, 36], "900 K": [-35, -33, -11, 53]}, "seebeck_coefficient_with_scattering_by_density_of_states_microvolt_per_K": {"300 K": [46, 41, 2, 3], "600 K": [36, 34, 15, 7], "900 K": [33, 32, 24, 12]}, "seebeck_coefficient_by_axis_microvolt_per_K": {"a": {"300 K": [2, 3, 2, 18], "600 K": [-16, -14, -1, 36], "900 K": [-17, -15, 3, 54]}, "c": {"300 K": [-97, -86, 14, 12], "600 K": [-157, -152, -84, 19], "900 K": [-193, -191, -159, 19]}}, "conductivity_over_relaxation_time_1e18_per_ohm_m_s": {"300 K": [24, 24, 25, 75], "600 K": [27, 27, 26, 74], "900 K": [31, 31, 30, 73]}, "conductivity_over_relaxation_time_by_axis_1e18_per_ohm_m_s": {"a": {"300 K": [34, 34, 36, 110], "600 K": [37, 37, 37, 110], "900 K": [42, 42, 42, 110]}, "c": {"300 K": [3.7, 3.6, 3.4, 6.2], "600 K": [6.4, 6.3, 5.1, 6.1], "900 K": [9.3, 9.2, 7.6, 6.1]}}, "undoped_seebeck_coefficient_microvolt_per_K": {"300 K": -3, "600 K": -27, "900 K": -35}, "undoped_seebeck_coefficient_with_scattering_by_density_of_states_microvolt_per_K": {"300 K": 46, "600 K": 36, "900 K": 33}, "undoped_seebeck_coefficient_by_axis_microvolt_per_K": {"a": {"300 K": 2, "600 K": -16, "900 K": -17}, "c": {"300 K": -98, "600 K": -158, "900 K": -193}}, "undoped_conductivity_over_relaxation_time_1e18_per_ohm_m_s": {"300 K": 24, "600 K": 27, "900 K": 31}, "undoped_conductivity_over_relaxation_time_by_axis_1e18_per_ohm_m_s": {"a": {"300 K": 34, "600 K": 37, "900 K": 42}, "c": {"300 K": 3.8, "600 K": 6.4, "900 K": 9.4}}, "undoped_carriers_of_each_sign_per_cm3": {"300 K": 5.3e+19, "600 K": 9.9e+19, "900 K": 1.6e+20}, "fermi_level_below_the_valence_band_top_eV": {"300 K": [0.1, 0.1, 0.16, 0.63], "600 K": [0.14, 0.14, 0.18, 0.63], "900 K": [0.18, 0.18, 0.22, 0.62]}, "conductivity_mass_in_electron_masses": {"300 K": [0.11, 0.11, 0.16, 0.38], "600 K": [0.17, 0.17, 0.2, 0.38], "900 K": [0.23, 0.23, 0.25, 0.39]}, "seebeck_mass_in_electron_masses": {"300 K": [0.3, 0.29, 0.21, 0.59], "600 K": [0.27, 0.27, 0.25, 0.6], "900 K": [0.3, 0.3, 0.31, 0.61]}, "highest_power_factor_over_relaxation_time_1e10_W_per_m_K2_s": {"300 K": 3.1, "600 K": 10, "900 K": 21}, "doping_at_that_power_factor_per_cm3": {"300 K": 5e+20, "600 K": 7e+20, "900 K": 1e+21}, "seebeck_coefficient_at_that_power_factor_microvolt_per_K": {"300 K": 28, "600 K": 43, "900 K": 53}, "overlap_of_these_bands_eV": 0.29}, "ground_state": {"method": "r²SCAN", "program": "dft", "energy_above_hull_meV_per_atom": 0, "magnetic_order": "none"}, "notes_on_the_results": {"notes": ["The undoped crystal's own electrons and holes change the coefficient by 10 μV/K or more up to 10²⁰ per cm³ at 300 K, up to 10²⁰ at 600 K and up to 10²⁰ at 900 K, and the second set's often at heavier doping and lower temperature too. Those values, of which some even have their sign reversed, hang on the overlap, and on giving electrons and holes the same relaxation time. r²SCAN can close a real gap.", "The bands have an overlap of 0.29 eV, against an overlap of 0.34 eV without spin–orbit coupling. A narrow gap or an overlap can change much with the method, and these results with it.", "Within 0.3 eV of their top, the valence bands have maxima at a point near k = (0.03, 0.02, 0) (6 valleys). Here k is in the reciprocal axes of the conventional cell. Valleys with a barrier of under 15 meV between them count as one.", "If the real crystal has a gap, even HSE06 may leave it too narrow or closed, since the structure was relaxed without one, which can move the bonds that set it.", "The undoped values hang on the overlap, and the coefficient above all on the assumption that electrons and holes have the same relaxation time. At 300, 600 and 900 K the two sets disagree even in its sign, so the bands alone don't settle it.", "The highest power factor is sought among the dopings of 10¹⁷ to 10²¹ per cm³ that give the coefficient the carriers' own sign, and leave the Fermi level within 0.5 eV of the overlap. At 900 K it is still rising at one of those limits. At 300, 600 and 900 K its coefficient is under 100 μV/K in size, so the carriers' own conduction of heat would leave a poor thermoelectric."]}, "run_times": {"this_property": ["r²SCAN+SOC single point with band energies, 4 runs (6 atoms, 600 k-points): from 11 s (bands at 36 k-points) to 23 s (bands at 241 k-points) on 16 vCPUs (AMD EPYC), summing to 64 s.", "BoltzTraP2, band interpolation and Boltzmann transport (6 atoms, 6 bands, 448 irreducible k-points): 27 s on 4 vCPUs (AMD EPYC).", "BoltzTraP2, band interpolation and search for valleys (6 atoms, 6 bands, 448 irreducible k-points): 23 s on 4 vCPUs (AMD EPYC).", "Together these used 20 vCPU-minutes."]}}